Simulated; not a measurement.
{"series": "Guests making the same hops into vacancies of amorphous TaB₂: hop 2, between sites of Ta", "what_changes": "the guest", "about": "These values are gathered from the members' own records, and the series may have further members that aren't given here. A pair of members is compared in the methods that have both. The methods disagree on it if two put it in opposite orders, each by more than any stated margin, and it's otherwise too close to tell if one is within that margin. Signs are counted likewise. A percentage is null where the mean size is within the margin. Agreement between methods doesn't show that they're right.", "quantities": [{"quantity": "the energy of putting the guest on that site, against both elements, in eV", "methods_and_checks": ["Plane-wave PAW DFT, on paths that a learned potential proposed, in cells of 100 to 120 atoms that learned potentials quenched. The other methods are single points on them, and PBEsol's and RPBE's are scaled to their own volumes. This sort of host hasn't been checked. In metallic glasses, changes between guests in the main method's mean activation over the host's own atom missed those in measured activation energies of diffusion by 105% of their size. Sites differ, and one guest's barriers in one host scatter by a median 60% of their mean."], "members": [{"member": "Li", "r²SCAN": 0.68, "PBEsol": 1.03, "RPBE": 0.74}, {"member": "Be", "r²SCAN": 2.13, "PBEsol": 2.23, "RPBE": 2.02}, {"member": "B", "note": "With no vacancy beside it, the guest slid 1.0 Å off the site.", "r²SCAN": 4.01, "PBEsol": 4.17, "RPBE": 3.82}, {"member": "Mg", "r²SCAN": 1.03, "PBEsol": 1.31, "RPBE": 1.12}, {"member": "Al", "r²SCAN": 1.67, "PBEsol": 1.72, "RPBE": 1.6}, {"member": "Si", "r²SCAN": 3.63, "PBEsol": 3.32, "RPBE": 3.34}, {"member": "P", "r²SCAN": 3.85, "PBEsol": 3.62, "RPBE": 3.61}, {"member": "K", "r²SCAN": 5.44, "PBEsol": 5.5, "RPBE": 5.62}, {"member": "V", "r²SCAN": 0.02, "PBEsol": 0.12, "RPBE": 0.06}, {"member": "Cr"}, {"member": "Mn"}, {"member": "Fe"}, {"member": "Co"}, {"member": "Ni"}, {"member": "Cu", "r²SCAN": 2.06, "PBEsol": 2.2, "RPBE": 1.99}, {"member": "Zn", "r²SCAN": 2.31, "PBEsol": 2.44, "RPBE": 2.28}, {"member": "Ga", "r²SCAN": 2.98, "PBEsol": 2.94, "RPBE": 2.86}, {"member": "Ge", "r²SCAN": 4.27, "PBEsol": 3.96, "RPBE": 3.91}, {"member": "Y", "r²SCAN": 0.38, "PBEsol": 0.39, "RPBE": 0.38}, {"member": "Zr", "r²SCAN": -0.76, "PBEsol": -0.7, "RPBE": -0.72}, {"member": "Nb", "r²SCAN": -0.14, "PBEsol": -0.13}, {"member": "Mo", "r²SCAN": 0.86, "PBEsol": 0.83, "RPBE": 0.77}, {"member": "Ru", "PBEsol": 1.76, "RPBE": 1.61}, {"member": "Rh", "r²SCAN": 1.35, "PBEsol": 1.41, "RPBE": 1.24}, {"member": "Pd", "r²SCAN": 1.88, "PBEsol": 1.85, "RPBE": 1.74}, {"member": "Ag", "r²SCAN": 3.33, "PBEsol": 3.28, "RPBE": 3.2}, {"member": "In", "r²SCAN": 3.97, "PBEsol": 4.02, "RPBE": 4.02}, {"member": "Sn", "r²SCAN": 4.87, "PBEsol": 4.74, "RPBE": 4.68}, {"member": "Sb", "r²SCAN": 5.98, "PBEsol": 5.57, "RPBE": 5.54}, {"member": "La", "r²SCAN": 3.07, "PBEsol": 2.87, "RPBE": 2.77}, {"member": "Hf", "r²SCAN": -0.79, "PBEsol": -0.69, "RPBE": -0.67}, {"member": "W", "r²SCAN": 1.32, "PBEsol": 1.24, "RPBE": 1.21}, {"member": "Re", "r²SCAN": 1.74, "PBEsol": 1.74, "RPBE": 1.66}, {"member": "Ir", "r²SCAN": 2.24, "PBEsol": 2.26, "RPBE": 2.12}, {"member": "Pt", "r²SCAN": 2.12, "PBEsol": 2.13, "RPBE": 1.97}, {"member": "Au", "r²SCAN": 3.6, "PBEsol": 3.47, "RPBE": 3.38}, {"member": "Bi", "r²SCAN": 7.02, "PBEsol": 6.56, "RPBE": 6.5}]}, {"quantity": "the guest's binding to the vacancy, positive where they attract, in eV", "methods_and_checks": ["Plane-wave PAW DFT, on paths that a learned potential proposed, in cells of 100 to 120 atoms that learned potentials quenched. The other methods are single points on them, and PBEsol's and RPBE's are scaled to their own volumes. This sort of host hasn't been checked. In metallic glasses, changes between guests in the main method's mean activation over the host's own atom missed those in measured activation energies of diffusion by 105% of their size. Sites differ, and one guest's barriers in one host scatter by a median 60% of their mean."], "members": [{"member": "Li", "r²SCAN": -0.11, "PBEsol": -0.08, "RPBE": -0.1}, {"member": "Be", "note": "The guest's places with and without the vacancy are 1.1 Å apart, so the difference between two sites might count as binding."}, {"member": "B", "note": "Its record lists a doubt.", "r²SCAN": 0.6, "PBEsol": 0.68, "RPBE": 0.55}, {"member": "Mg", "r²SCAN": 0.16, "PBEsol": 0.16, "RPBE": 0.14}, {"member": "Al", "r²SCAN": 0.2, "PBEsol": 0.2, "RPBE": 0.18}, {"member": "Si", "r²SCAN": 0.2, "PBEsol": 0.23}, {"member": "P", "note": "Its record lists a doubt.", "r²SCAN": 0.14, "PBEsol": 0.12, "RPBE": 0.14}, {"member": "K", "note": "Its record lists a doubt.", "r²SCAN": 0.39, "PBEsol": 0.44, "RPBE": 0.39}, {"member": "V", "r²SCAN": -0.24, "PBEsol": -0.25, "RPBE": -0.23}, {"member": "Cr"}, {"member": "Mn"}, {"member": "Fe"}, {"member": "Co"}, {"member": "Ni"}, {"member": "Cu", "note": "Its record lists a doubt.", "r²SCAN": -0.18, "PBEsol": -0.17}, {"member": "Zn", "r²SCAN": 0.1, "PBEsol": 0.09, "RPBE": 0.1}, {"member": "Ga", "r²SCAN": 0.27, "PBEsol": 0.28, "RPBE": 0.26}, {"member": "Ge", "r²SCAN": 0.28, "PBEsol": 0.32, "RPBE": 0.27}, {"member": "Y", "r²SCAN": 0.45, "PBEsol": 0.43, "RPBE": 0.39}, {"member": "Zr", "r²SCAN": 0.21, "RPBE": 0.17}, {"member": "Nb", "r²SCAN": -0.02, "PBEsol": -0.03, "RPBE": -0.04}, {"member": "Mo", "r²SCAN": -0.18, "PBEsol": -0.16, "RPBE": -0.16}, {"member": "Ru", "RPBE": -0.12}, {"member": "Rh", "r²SCAN": -0.31, "PBEsol": -0.3, "RPBE": -0.3}, {"member": "Pd", "r²SCAN": -0.09, "PBEsol": -0.12, "RPBE": -0.09}, {"member": "Ag", "r²SCAN": 0.14, "PBEsol": 0.13, "RPBE": 0.13}, {"member": "In", "r²SCAN": 0.53, "PBEsol": 0.52, "RPBE": 0.5}, {"member": "Sn", "r²SCAN": 0.63, "PBEsol": 0.64, "RPBE": 0.59}, {"member": "Sb", "r²SCAN": 0.66, "PBEsol": 0.64, "RPBE": 0.61}, {"member": "La", "note": "Its record lists a doubt.", "r²SCAN": 0.72, "PBEsol": 0.69, "RPBE": 0.66}, {"member": "Hf", "r²SCAN": 0.18, "PBEsol": 0.17, "RPBE": 0.16}, {"member": "W", "r²SCAN": -0.17, "PBEsol": -0.12, "RPBE": -0.14}, {"member": "Re", "r²SCAN": -0.14, "PBEsol": -0.13, "RPBE": -0.11}, {"member": "Ir", "r²SCAN": 0.04, "PBEsol": 0.05, "RPBE": 0.07}, {"member": "Pt", "note": "Its record lists a doubt.", "r²SCAN": -0.05, "PBEsol": -0.09, "RPBE": -0.05}, {"member": "Au", "note": "Its record lists a doubt.", "RPBE": 0.14}, {"member": "Bi", "r²SCAN": 0.77, "PBEsol": 0.75, "RPBE": 0.7}]}, {"quantity": "the hop's barrier, in eV", "methods_and_checks": ["Plane-wave PAW DFT, on paths that a learned potential proposed, in cells of 100 to 120 atoms that learned potentials quenched. The other methods are single points on them, and PBEsol's and RPBE's are scaled to their own volumes. This sort of host hasn't been checked. In metallic glasses, changes between guests in the main method's mean activation over the host's own atom missed those in measured activation energies of diffusion by 105% of their size. Sites differ, and one guest's barriers in one host scatter by a median 60% of their mean."], "members": [{"member": "Li", "r²SCAN": 0.53, "PBEsol": 0.52, "RPBE": 0.51}, {"member": "Be", "note": "From both sites the guest relaxed to within 1 Å of one place, so it makes no hop between them."}, {"member": "B", "note": "Its record lists a doubt.", "r²SCAN": 0.81, "PBEsol": 0.73, "RPBE": 0.72}, {"member": "Mg", "PBEsol": 1.14, "RPBE": 1.12}, {"member": "Al", "r²SCAN": 0.78, "PBEsol": 0.84, "RPBE": 0.79}, {"member": "Si", "r²SCAN": 0.42, "PBEsol": 0.49, "RPBE": 0.46}, {"member": "P", "note": "Its record lists a doubt.", "r²SCAN": 0.6, "PBEsol": 0.53, "RPBE": 0.65}, {"member": "K", "note": "Its record lists a doubt.", "r²SCAN": 1.05, "PBEsol": 1.03, "RPBE": 0.97}, {"member": "V", "r²SCAN": 1.13, "PBEsol": 1.27, "RPBE": 1.14}, {"member": "Cr"}, {"member": "Mn"}, {"member": "Fe"}, {"member": "Co"}, {"member": "Ni"}, {"member": "Cu", "note": "Its record lists a doubt.", "r²SCAN": 0.1, "PBEsol": 0.16, "RPBE": 0.14}, {"member": "Zn", "r²SCAN": 0.43, "PBEsol": 0.43, "RPBE": 0.45}, {"member": "Ga", "r²SCAN": 0.55, "PBEsol": 0.58, "RPBE": 0.58}, {"member": "Ge", "r²SCAN": 0.67, "PBEsol": 0.7, "RPBE": 0.73}, {"member": "Y", "PBEsol": 2.53, "RPBE": 2.5}, {"member": "Zr", "r²SCAN": 2.74, "PBEsol": 2.72, "RPBE": 2.59}, {"member": "Nb", "r²SCAN": 2.31, "PBEsol": 2.38, "RPBE": 2.21}, {"member": "Mo", "r²SCAN": 1.52, "PBEsol": 1.48, "RPBE": 1.47}, {"member": "Ru", "r²SCAN": 0.85, "PBEsol": 0.87, "RPBE": 0.8}, {"member": "Rh", "r²SCAN": 0.57, "PBEsol": 0.63, "RPBE": 0.55}, {"member": "Pd", "r²SCAN": 0.45, "PBEsol": 0.5, "RPBE": 0.46}, {"member": "Ag", "r²SCAN": 0.6, "PBEsol": 0.6, "RPBE": 0.6}, {"member": "In", "r²SCAN": 1.24, "PBEsol": 1.19, "RPBE": 1.2}, {"member": "Sn", "r²SCAN": 1.42, "PBEsol": 1.39, "RPBE": 1.38}, {"member": "Sb", "r²SCAN": 1.56, "PBEsol": 1.53, "RPBE": 1.55}, {"member": "La", "note": "Its record lists a doubt.", "r²SCAN": 1.26, "PBEsol": 1.24, "RPBE": 1.19}, {"member": "Hf", "r²SCAN": 2.7, "PBEsol": 2.71, "RPBE": 2.58}, {"member": "Ta", "r²SCAN": 2.4, "PBEsol": 2.49, "RPBE": 2.32}, {"member": "W", "r²SCAN": 1.61, "PBEsol": 1.6, "RPBE": 1.57}, {"member": "Re", "r²SCAN": 1.43, "PBEsol": 1.32, "RPBE": 1.38}, {"member": "Ir", "r²SCAN": 0.82, "PBEsol": 0.89, "RPBE": 0.77}, {"member": "Pt", "note": "Its record lists a doubt.", "r²SCAN": 0.55, "PBEsol": 0.61, "RPBE": 0.54}, {"member": "Au", "note": "Its record lists a doubt.", "r²SCAN": 0.38, "PBEsol": 0.32, "RPBE": 0.37}, {"member": "Bi", "r²SCAN": 1.92, "PBEsol": 1.88, "RPBE": 1.9}]}, {"quantity": "the energy of forming the vacancy beside the guest and making the hop, over that for the host's own atom, in eV", "methods_and_checks": ["Plane-wave PAW DFT, on paths that a learned potential proposed, in cells of 100 to 120 atoms that learned potentials quenched. The other methods are single points on them, and PBEsol's and RPBE's are scaled to their own volumes. This sort of host hasn't been checked. In metallic glasses, changes between guests in the main method's mean activation over the host's own atom missed those in measured activation energies of diffusion by 105% of their size. Sites differ, and one guest's barriers in one host scatter by a median 60% of their mean."], "members": [{"member": "Li", "r²SCAN": -1.76, "PBEsol": -1.88, "RPBE": -1.72}, {"member": "Be", "note": "From both sites the guest relaxed to within 1 Å of one place, so it makes no hop between them."}, {"member": "B", "note": "Its record lists a doubt.", "r²SCAN": -2.18, "PBEsol": -2.44, "RPBE": -2.16}, {"member": "Mg", "PBEsol": -1.5, "RPBE": -1.34}, {"member": "Al", "r²SCAN": -1.82, "PBEsol": -1.84, "RPBE": -1.72}, {"member": "Si", "r²SCAN": -2.18, "PBEsol": -2.23, "RPBE": -2.05}, {"member": "P", "note": "Its record lists a doubt.", "r²SCAN": -1.93, "PBEsol": -2.08, "RPBE": -1.81}, {"member": "K", "note": "Its record lists a doubt.", "r²SCAN": -1.73, "PBEsol": -1.9, "RPBE": -1.75}, {"member": "V", "r²SCAN": -1.03, "PBEsol": -0.96, "RPBE": -0.95}, {"member": "Cr"}, {"member": "Mn"}, {"member": "Fe"}, {"member": "Co"}, {"member": "Ni"}, {"member": "Cu", "note": "Its record lists a doubt.", "r²SCAN": -2.11, "PBEsol": -2.16, "RPBE": -2.03}, {"member": "Zn", "r²SCAN": -2.07, "PBEsol": -2.15, "RPBE": -1.98}, {"member": "Ga", "r²SCAN": -2.11, "PBEsol": -2.19, "RPBE": -2.0}, {"member": "Ge", "r²SCAN": -2.02, "PBEsol": -2.11, "RPBE": -1.87}, {"member": "Y", "PBEsol": -0.38, "RPBE": -0.22}, {"member": "Zr", "r²SCAN": 0.13, "PBEsol": 0.05, "RPBE": 0.1}, {"member": "Nb", "r²SCAN": -0.07, "PBEsol": -0.08, "RPBE": -0.08}, {"member": "Mo", "r²SCAN": -0.7, "PBEsol": -0.85, "RPBE": -0.69}, {"member": "Ru", "PBEsol": -1.47}, {"member": "Rh", "r²SCAN": -1.52, "PBEsol": -1.56, "RPBE": -1.47}, {"member": "Pd", "r²SCAN": -1.85, "PBEsol": -1.87, "RPBE": -1.77}, {"member": "Ag", "r²SCAN": -1.93, "PBEsol": -2.02, "RPBE": -1.86}, {"member": "In", "r²SCAN": -1.68, "PBEsol": -1.82, "RPBE": -1.62}, {"member": "Sn", "r²SCAN": -1.6, "PBEsol": -1.74, "RPBE": -1.53}, {"member": "Sb", "r²SCAN": -1.5, "PBEsol": -1.59, "RPBE": -1.38}, {"member": "La", "note": "Its record lists a doubt.", "r²SCAN": -1.86, "PBEsol": -1.94, "RPBE": -1.79}, {"member": "Hf", "r²SCAN": 0.13, "PBEsol": 0.05, "RPBE": 0.1}, {"member": "W", "r²SCAN": -0.62, "PBEsol": -0.77, "RPBE": -0.61}, {"member": "Re", "r²SCAN": -0.83, "PBEsol": -1.04, "RPBE": -0.83}, {"member": "Ir", "r²SCAN": -1.62, "PBEsol": -1.64, "RPBE": -1.62}, {"member": "Pt", "note": "Its record lists a doubt.", "r²SCAN": -1.79, "PBEsol": -1.78, "RPBE": -1.73}, {"member": "Au", "note": "Its record lists a doubt.", "r²SCAN": -2.16, "PBEsol": -2.32, "RPBE": -2.1}, {"member": "Bi", "r²SCAN": -1.24, "PBEsol": -1.35, "RPBE": -1.12}]}]}